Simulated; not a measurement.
{"formula": "UOs2Si2", "space_group": "I4/mmm", "property": "phonon spectrum", "method": {"name": "harmonic phonons by finite displacements in r²SCAN", "program": "The DFT code for the forces and phonopy 4.13 for the interpolation, with our own scripts for the force constants and sums", "known_error": "In our tests on crystals that r²SCAN makes magnetic metals, the highest optical frequency at Γ, without any longitudinal shift, was typically 4% from the measured one and at worst 19% (12 crystals), but it gave a stable ferromagnet (hcp Co) a large imaginary mode in two programs."}, "notes": ["The force constants are from frozen waves at 8 distinct wavevectors, on a superlattice that is at least 11 Å across.", "Its magnetic state has less symmetry than its space group, as has any distortion that comes with it, which can split modes, and where it makes two kinds of one named point, the softer is listed.", "The electrons are smeared by 0.15 eV, which weakens any anomaly that comes from the Fermi surface.", "The sums over the modes are given whether or not the crystal survives to each temperature, and leave out anharmonicity, thermal expansion, the electrons' part and the spins' part.", "The k-points can move a metal's low modes far: in our tests a denser mesh raised one by half in one metal, and made a large imaginary one real in another.", "An instability that the Fermi surface causes between the calculated wavevectors could be missed, as could a weak one to a uniform strain.", "The Debye temperature is that of a Debye spectrum with the same mean frequency, and can lie far from the usual one, which rests on the sound waves.", "The dispersion's lines are in the reciprocal axes of the conventional cell, and run from Γ up to the wave that doubles the primitive cell. A point with * is interpolated, which is least sure for the lowest branches, and can make a real mode imaginary. The moments make some equivalent directions unlike. Each line is only one of those, and its indices don't say which.", "Wavevectors q are in the reciprocal axes of the conventional cell.", "The vibrations are calculated without spin–orbit coupling, which can shift them with such heavy atoms.", "The remaining notes are on the crystal's structure and ground state.", "A partly filled 5f shell has several states in r²SCAN, and a calculation can end in one that is up to 0.1 eV per atom above the lowest, with another gap and another ranking of the magnetic orders. In our tests, r²SCAN's volumes for metals with moments on uranium ran from 4% too small to 7% too large.", "DFT can miss strong correlation in the 5f bands of uranium, so the real states at the Fermi level may be quite different.", "r²SCAN can give a metal moments that are too large, or that the real one lacks, and can choose the wrong order."], "caution": "The crystal's structure or ground state is in some doubt; see the notes after the results.", "structure": {"cell": {"a": 4.176, "c": 9.56}, "sites": [["U", "2a", 0, 0, 0], ["Os", "4d", 0, 0.5, 0.25], ["Si", "4e", 0, 0, 0.3721]], "relaxed_in": "r²SCAN", "starting_structure": "a calculated one from the Materials Project"}, "values": {"has_imaginary_modes": false, "highest_frequency_cm-1": 442, "optical_frequencies_at_gamma_cm-1": [105, 106, 110, 123, 162, 166, 345, 382, 382, 395, 395, 442], "frequencies_at_zone_boundary_cm-1": {"q = (0, 0, 1)": [77, 77, 87, 89, 102, 118, 136, 150, 157, 343, 386, 386, 389, 390, 430], "q = (1/2, 1/2, 0)": [80, 83, 91, 94, 95, 145, 151, 153, 176, 332, 381, 386, 396, 413, 420], "q = (1/2, 0, 1/2)": [82, 84, 88, 100, 118, 125, 140, 170, 176, 334, 385, 387, 392, 394, 428]}, "dispersion_cm-1": {"(ζ, 0, 0)": {"ζ = 0": [0, 0, 0, 105, 106, 110, 123, 162, 166, 345, 382, 382, 395, 395, 442], "ζ = 1/4*": [52, 58, 81, 98, 104, 113, 136, 158, 175, 339, 383, 384, 394, 397, 437], "ζ = 1/2*": [85, 87, 97, 101, 106, 130, 136, 170, 176, 333, 383, 385, 392, 401, 426], "ζ = 3/4*": [89, 91, 91, 100, 112, 113, 136, 147, 175, 337, 384, 387, 389, 397, 425], "ζ = 1": [77, 77, 87, 89, 102, 118, 136, 150, 157, 343, 386, 386, 389, 390, 430]}, "(ζ, ζ, 0)": {"ζ = 0": [0, 0, 0, 105, 106, 110, 123, 162, 166, 345, 382, 382, 395, 395, 442], "ζ = 1/8*": [33, 35, 66, 101, 101, 118, 125, 162, 169, 342, 382, 384, 394, 396, 439], "ζ = 1/4*": [62, 65, 92, 94, 98, 130, 143, 160, 171, 337, 382, 389, 391, 400, 432], "ζ = 3/8*": [78, 81, 90, 91, 97, 140, 154, 161, 168, 334, 382, 388, 394, 408, 424], "ζ = 1/2": [80, 83, 91, 94, 95, 145, 151, 153, 176, 332, 381, 386, 396, 413, 420]}, "(0, 0, ζ)": {"ζ = 0": [0, 0, 0, 105, 106, 110, 123, 162, 166, 345, 382, 382, 395, 395, 442], "ζ = 1/4*": [24, 25, 42, 105, 106, 108, 125, 161, 164, 344, 382, 382, 394, 395, 440], "ζ = 1/2*": [47, 48, 77, 101, 103, 108, 129, 157, 161, 343, 383, 384, 392, 393, 436], "ζ = 3/4*": [66, 67, 95, 95, 97, 114, 134, 152, 158, 343, 384, 385, 390, 391, 432], "ζ = 1": [77, 77, 87, 89, 102, 118, 136, 150, 157, 343, 386, 386, 389, 390, 430]}}, "density_of_states": {"bin_width_cm-1": 25, "percent_of_modes": [0, 1, 3, 22, 9, 9, 12, 3, 0, 0, 0, 0, 0, 7, 0, 23, 5, 5]}, "mean_frequency_cm-1": 225, "mean_frequency_by_element_cm-1": {"U": 91, "Os": 146, "Si": 370}, "debye_temperature_of_the_mean_frequency_K": 431, "widest_gap_cm-1": 150, "branch_groups": [{"branches": 9, "range_cm-1": [0, 182], "kinetic_energy_percent": {"Os": 62, "U": 33}}, {"branches": 1, "range_cm-1": [332, 345], "kinetic_energy_percent": {"Si": 88, "Os": 12}}, {"branches": 5, "range_cm-1": [380, 442], "kinetic_energy_percent": {"Si": 94}}], "zero_point_energy_meV_per_atom": 41.8, "vibrational_free_energy_meV_per_atom": {"50 K": 41, "100 K": 38, "200 K": 21, "298 K": -5, "600 K": -126, "1000 K": -344}, "vibrational_entropy_J_per_K_mol_atoms": {"50 K": 3.2, "100 K": 10.0, "200 K": 21.3, "298 K": 29.7, "600 K": 46.0, "1000 K": 58.5}, "isochoric_heat_capacity_J_per_K_mol_atoms": {"50 K": 6.7, "100 K": 13.0, "200 K": 19.5, "298 K": 22.1, "600 K": 24.1, "1000 K": 24.6}, "isochoric_specific_heat_at_298_K_J_per_g_K": 0.163, "mean_on_site_force_constant_N_per_m": {"U": 123, "Os": 293, "Si": 236}, "rms_displacement_along_one_axis_at_298_K_Å": {"U": 0.066, "Os": 0.056, "Si": 0.063}, "rms_displacement_along_one_axis_at_0_K_Å": {"U": 0.029, "Os": 0.027, "Si": 0.043}, "rms_displacement_by_axis_at_298_K_Å": {"U": {"c": 0.069, "perpendicular to c": 0.064}, "Os": {"c": 0.066, "perpendicular to c": 0.05}, "Si": {"c": 0.063, "perpendicular to c": 0.062}}}, "ground_state": {"method": "r²SCAN", "program": "dft", "energy_above_hull_meV_per_atom": 0, "magnetic_order": "antiferromagnetic"}, "notes_on_the_results": {"notes": ["The zone's boundary is listed only where a wave doubles the cell. The softest mode there has 92% of its kinetic energy on Os, and moves the atoms mostly perpendicular to c. Os moves furthest.", "The forces are those of its calculated antiferromagnetic order at 0 K.", "The remaining notes are on the crystal's structure and ground state.", "The ground state's moments on uranium are the spins alone, without the orbital moments that spin–orbit coupling brings. The real moments on uranium, and their order, may be quite different, and in many such metals they vanish.", "In its magnetic order, a distortion strains the crystal by up to 0.2%, which is averaged out in the structure that is given."]}, "run_times": {"this_property": ["r²SCAN single point, 36 runs (spin-polarised): from 63 s (10 atoms, 576 k-points) to 18 min (20 atoms, 288 k-points) on 16 vCPUs, summing to 4.7 h.", "phonopy, phonon spectrum and thermal properties from given force constants (5 atoms): 1 s on 4 vCPUs (Intel Xeon).", "phonopy, phonon density of states from given force constants (5 atoms): 1 s on 4 vCPUs (Intel Xeon).", "phonopy, phonon dispersion from given force constants (5 atoms): 2 s on 4 vCPUs (Intel Xeon).", "Together these used 75 vCPU-hours."]}}